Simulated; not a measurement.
{"formula": "Sc6RuRh", "space_group": "I4/mmm", "property": "a calculation that gave no result", "of": {"calculation": "magnetocrystalline anisotropy", "settings": {"functional": "r2SCAN", "self-consistent": false}}, "method": {"name": "magnetocrystalline anisotropy, for the crystal as relaxed in r²SCAN", "program": "dft"}, "notes": ["The remaining notes are on the crystal's structure and ground state.", "r²SCAN can give a metal moments that are too large, or that the real one lacks, and can choose the wrong order."], "structure": {"cell": {"a": 4.596, "c": 15.839}, "sites": [["Sc", "4e", 0, 0, 0.2476], ["Sc", "8g", 0, 0.5, 0.0976], ["Ru", "2a", 0, 0, 0], ["Rh", "2b", 0, 0, 0.5]], "relaxed_in": "r²SCAN", "starting_structure": "a calculated one from the Alexandria database"}, "ground_state": {"method": "r²SCAN", "program": "dft", "energy_above_hull_meV_per_atom": 55, "magnetic_order": "ferromagnetic"}, "notes_on_the_results": {"notes": ["The anisotropy is not settled, since the spins' response to spin–orbit coupling could not be solved."]}, "run_times": {"this_calculation": ["r²SCAN single point with force-theorem magnetic anisotropy, stopped by an error (8 atoms, 243 k-points, spin-polarised): 21 s on 16 vCPUs (Intel Xeon)."]}}